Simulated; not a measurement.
{"formula": "C8H12Br4Se", "space_group": "P-1", "property": "orbital make-up of the electronic states", "method": {"name": "r²SCAN+rVV10, with Löwdin's projections of the states", "program": "our DFT code", "known_error": "In our tests on 61 crystals, our DFT code and VASP agreed within 0.05 eV on a centre and 1 point on a share nine times in ten, but another choice of orbitals often changes a share by 10 to 60% of itself, and typically moves a centre by 0.1 eV, or by 0.3 for an early metal's d and 0.7 for a metal's p."}, "notes": ["Our DFT code projects the states on free atoms' orbitals, made orthogonal by Löwdin's method, and our own script averages over energy, so counts and shares are approximate.", "A shell's centre is the mean energy of the middle 80% of its filled states, over all its element's atoms, and its marks are the means around their 10% and 90% points. Its count includes its share of the bonds, so a formally empty shell has one too.", "Energies are from the valence-band top, and states are counted down to −12 eV, or −17 for C 2p, Se 4p and Br 4p. A shell may have gaps between its marks, so its centre is a mean and needn't be a level. Weight in a distant band can pull a mark far out, and the centre too.", "The shares of the highest filled and the lowest empty state are means over any states that are degenerate with them. Those within 0.3 eV can differ, since a flatter band nearby can outweigh that state.", "The rest of the states lies in shells that aren't named, such as most elements' outer s, or in no orbital, as between the atoms.", "These states are calculated without spin–orbit coupling, which would split Br 4p and Se 4p.", "The remaining notes are on the crystal's structure and ground state.", "In a crystal of molecules, the gap in r²SCAN+rVV10 was typically 35 to 45% narrower than by G₀W₀ in our tests."], "values": {"filled_shells": {"C 2p": {"electrons_per_atom": 3.2, "centre_eV": null, "lower_mark_eV": null, "upper_mark_eV": -1.9}, "H 1s": {"electrons_per_atom": 0.7, "centre_eV": -4.91, "lower_mark_eV": -9.8, "upper_mark_eV": -1.8}, "Se 4p": {"electrons_per_atom": 3.7, "centre_eV": null, "lower_mark_eV": null, "upper_mark_eV": -0.4}, "Br 4p": {"electrons_per_atom": 5.2, "centre_eV": -1.35, "lower_mark_eV": -4.3, "upper_mark_eV": -0.2}}, "shares_within_0.3_eV_of_the_valence_band_top_percent": {"Br 4p": 89, "Se 4p": 5, "C 2p": 4, "H 1s": 1, "the rest": 2}, "shares_within_0.3_eV_of_the_conduction_band_bottom_percent": {"Br 4p": 63, "Se 4p": 27, "C 2p": 3, "H 1s": 1, "the rest": 6}, "shares_of_the_highest_filled_state_percent": {"Br 4p": 92, "C 2p": 3, "Se 4p": 2, "H 1s": 1, "the rest": 1}, "shares_of_the_lowest_empty_state_percent": {"Br 4p": 61, "Se 4p": 25, "C 2p": 4, "H 1s": 2, "the rest": 8}}, "structure": {"cell": {"a": 7.334, "b": 7.836, "c": 11.099, "alpha": 76.77, "beta": 83.79, "gamma": 78.89}, "sites": [["C", "2i", 0.0053, 0.1278, 0.177], ["C", "2i", 0.0884, 0.0305, 0.8247], ["C", "2i", 0.1225, 0.6924, 0.8468], ["C", "2i", 0.2247, 0.9078, 0.5699], ["C", "2i", 0.2757, 0.0418, 0.7538], ["C", "2i", 0.2948, 0.0507, 0.6148], ["C", "2i", 0.3073, 0.6714, 0.7713], ["C", "2i", 0.3109, 0.7172, 0.63], ["H", "2i", -0.0067, 0.1523, 0.7869], ["H", "2i", 0.071, 0.1062, 0.264], ["H", "2i", 0.0738, 0.9261, 0.5838], ["H", "2i", 0.1193, 0.1321, 0.1048], ["H", "2i", 0.1058, 0.0353, 0.9204], ["H", "2i", 0.1467, 0.6462, 0.9448], ["H", "2i", 0.2369, 0.6251, 0.6022], ["H", "2i", 0.2557, 0.9255, 0.4697], ["H", "2i", 0.3337, 0.1505, 0.7724], ["H", "2i", 0.3853, 0.5377, 0.8015], ["H", "2i", 0.4397, 0.0579, 0.5824], ["H", "2i", 0.4555, 0.6856, 0.5941], ["Se", "2i", 0.4648, 0.8269, 0.8151], ["Br", "2i", 0.0169, 0.4867, 0.1829], ["Br", "2i", 0.164, 0.2866, 0.5284], ["Br", "2i", 0.3533, 0.709, 0.2929], ["Br", "2i", 0.4091, 0.7742, 0.0477]], "relaxed_in": "r²SCAN+rVV10", "starting_structure": "a measured one from the Crystallography Open Database"}, "ground_state": {"method": "r²SCAN+rVV10", "program": "our DFT code", "energy_above_hull_meV_per_atom": 71, "magnetic_order": "none"}, "notes_on_the_results": {"notes": ["Part of C 2p lies far down, among the s bands, which pull its lower mark down to −10.9 eV, and can pull its centre too, which comes out at −5.06 eV, so neither is given as a value.", "Part of Se 4p lies far down, among the s bands, which pull its lower mark down to −8.0 eV, and can pull its centre too, which comes out at −3.02 eV, so neither is given as a value."]}, "run_times": {"this_property": ["Our DFT code, r²SCAN+rVV10 single point with density of states (50 atoms, 48 k-points, 384-point k-mesh for the density of states): 2.1 min on 16 vCPUs (AMD EPYC)."]}}